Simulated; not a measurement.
{"formula": "Mg2Pd6B", "space_group": "Fm-3m", "property": "relaxed structure and formation energy", "method": {"name": "r²SCAN", "program": "dft", "known_error": "On alloys and other crystals with few anions or none in our tests, it missed measured formation enthalpies by 0.05 eV per atom and volumes by 1.5% on average. Its competing phases and elements may have used one too. Put on one zero, their energies agreed within 0.13 meV per atom in nine of ten, but about one magnetic run in fifty ended in another state."}, "notes": ["A learned potential took the relaxation's first steps, and DFT finished it. No distortion of lower symmetry was looked for, except any that an order of spins or orbitals brings, so the crystal may be unstable against one.", "The hull is built from a list of measured and predicted phases of these elements, in the same method. Most of those were relaxed by a learned potential and then loosely by DFT, which in a few left the potential's cell as it was.", "In our tests the cohesive energies of 22 transition metals missed by 0.4 eV per atom on average, and a compound carries its elements' errors in proportion.", "The states at the Fermi level are averaged over about 0.1 eV.", "Our list of phases has no other structure of this formula, so none was compared."], "structure": {"cell": {"a": 8.055}, "sites": [["Mg", "8c", 0.25, 0.25, 0.25], ["Pd", "24e", 0.2563, 0, 0], ["B", "4a", 0, 0, 0]], "relaxed_in": "r²SCAN", "before_relaxation": {"source": "a calculated one from the Alexandria database", "space_group": "Fm-3m", "cell": {"a": 8.134}, "sites": [["Mg", "8c", 0.25, 0.25, 0.25], ["Pd", "24e", 0.256, 0, 0], ["B", "4a", 0, 0, 0]]}}, "values": {"formation_energy_eV_per_atom": -0.598, "energy_above_hull_meV_per_atom": 0, "cohesive_energy_eV_per_atom": 4.4, "band_gap_eV": 0.0, "states_at_fermi_level_per_eV_per_atom": 0.25, "unenhanced_sommerfeld_coefficient_mJ_per_K2_per_mol_of_atoms": 0.59, "density_g_per_cm3": 8.87, "volume_Å3_per_atom": 14.52, "magnetic_order": "none", "dimensions_of_bonding": 3, "is_polar": false, "nearest_neighbours_Å": {"Pd–B": 2.06, "Mg–Pd": 2.85}, "neighbours": {"Mg": "12 Pd at 2.85 Å [cuboctahedron]", "Pd": "1 B at 2.06 Å, 8 Pd (4 at 2.78 and 4 at 2.92 Å) and 4 Mg at 2.85 Å", "B": "6 Pd at 2.06 Å [BPd₆ octahedron]"}, "lowest_mixture_of_other_formulas": [{"formula": "MgPd2", "space_group": "Pnma", "share_of_atoms": 0.667, "formation_energy_eV_per_atom": -0.587, "structure_is_from": "the Materials Project"}, {"formula": "Pd2B", "space_group": "Pnnm", "share_of_atoms": 0.333, "formation_energy_eV_per_atom": -0.277, "structure_is_from": "the Materials Project"}], "energy_above_that_mixture_meV_per_atom": -114}, "notes_on_the_results": {"notes": ["The formation energy is relative to hcp Mg, fcc Pd (ferromagnetic in r²SCAN, unlike the real metal; the moments lower that metal by about 10 meV per Pd atom) and α-rhombohedral B.", "The relaxed crystal is itself among the listed phases, one from Alexandria.", "No lower state came from starting with parallel spins."]}, "run_times": {"relaxation_and_ground_state": ["The learned potential PET-MAD, first guess at the structure, which DFT may not use (9 atoms): 18 s on 4 vCPUs (Intel Xeon).", "r²SCAN single point, 5 runs (9 atoms): from 5 s (6×6×6 k-mesh, light settings) to 10 s (9×9×9 k-mesh) on 4 vCPUs (AMD EPYC), summing to 39 s.", "r²SCAN relaxation (9 atoms, 7×7×7 k-mesh, 6 steps): 12 s on 4 vCPUs (AMD EPYC).", "r²SCAN single point with band energies (9 atoms, 7×7×7 k-mesh, bands at 72 k-points): 12 s on 4 vCPUs (AMD EPYC).", "Together these used 5.4 vCPU-minutes."]}}